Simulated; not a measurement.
{"formula": "ZnZrN2", "space_group": "P3m1", "property": "pair of antisites", "of": {"defect": "Zn and Zr on each other's sites", "charge": 0}, "method": {"name": "r²SCAN supercell, relaxed in a fixed cell", "program": "dft", "known_error": "It wasn't checked against measurement; in our tests larger cells changed it by up to 0.52 eV, and may change it by more where the two atoms aren't neighbours or leave their sites."}, "notes": ["Two nearby atoms of unlike elements, from among Zn and Zr, were exchanged in a supercell of 64 atoms that repeats every 10.2 Å, and all atoms were relaxed in the fixed cell.", "Only the neutral defect was calculated, though in a crystal with a gap a charged one may cost less.", "The remaining notes are on the crystal's structure and ground state.", "The gap in r²SCAN is typically 20 to 30% too narrow, by our tests."], "structure": {"cell": {"a": 3.279, "c": 5.274}, "sites": [["Zn", "1a", 0, 0, 0], ["Zr", "1b", "1/3", "2/3", 0.4479], ["N", "1a", 0, 0, 0.6332], ["N", "1c", "2/3", "1/3", 0.1898]], "relaxed_in": "r²SCAN", "starting_structure": "a calculated one from the Materials Project"}, "values": {"energy_to_exchange_two_nearby_atoms_eV": 1.24}, "ground_state": {"method": "r²SCAN", "program": "dft", "energy_above_hull_meV_per_atom": 0, "magnetic_order": "none"}, "notes_on_the_results": {"notes": ["The cheapest pair is Zn–Zr (3.03 Å), whose exchange takes 1.24 eV.", "The mean distance to the atoms that were nearest to each site goes from 2.09 to 2.08 Å with Zr on Zn's site (4 N) and from 2.23 to 2.45 Å with Zn on Zr's site (6 N, which end at 1.97 to 2.94 Å). Those atoms are each site's nearest before the swap, and needn't be so afterwards. The distances that shorten by 0.4 Å or more, to under 3.6 Å, are 3 Zn–Zn from 3.47 to 2.98 Å. One Zn atom moves by 0.7 Å.", "The crystal's gap in r²SCAN is 2.48 eV, and the swap leaves no level deep in it, and no free electrons or holes. Its empty levels lie down to about 0.2 eV under the conduction band.", "A learned potential (PET-OMat) gave DFT its first guesses, and found no other low minimum by pushing the atoms around this pair, leaving aside any in which it goes back. Also relaxed: Zn–Zr (3.47 Å), 0.37 eV higher."]}, "run_times": {"this_property": ["The learned potential PET-OMat, relaxations of a supercell with an antisite pair (64 atoms, 2 defect positions): 31 s on 16 vCPUs (AMD EPYC).", "r²SCAN relaxation in a fixed cell, 3 runs (64 atoms, 2×2×2 k-mesh, 5 steps): 48 to 85 s each on 4 vCPUs, summing to 3.3 min.", "r²SCAN single point, 7 runs: from 3 s (4 atoms, 128 k-points) to 79 s (64 atoms, 3×3×3 k-mesh) on 4 vCPUs, summing to 4.7 min.", "Together these used 40 vCPU-minutes.", "Its runs, timed or not, include those on the perfect crystal."]}}